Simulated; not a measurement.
{"series": "Ir(CH2CHCH2)* + H* → Ir* + CH3CHCH2*, on the clean faces of conductors", "what_changes": "the face", "about": "These values are gathered from the members' own records, and the series may have further members that aren't given here. A pair of members is compared in the methods that have both. The methods disagree on it if two put it in opposite orders, each by more than any stated margin, and it's otherwise too close to tell if one is within that margin. Signs are counted likewise. A percentage is null where the mean size is within the margin. Agreement between methods doesn't show that they're right.", "quantities": [{"quantity": "the reaction's energy, in eV", "methods_and_checks": ["Plane-wave PAW DFT. rev-vdW-DF2 made the structures and vibrations, from starts that learned potentials proposed, and r²SCAN+rVV10, optB88-vdW and RPBE are single points on those structures. optB88-vdW is close kin to rev-vdW-DF2, so their agreement shows little, and RPBE has no dispersion, so it binds large fragments too weakly. A star marks what is adsorbed. Each fragment is alone in its cell on a clean face, where a film that grows is crowded and rough. Energies are electronic, with no zero-point energy unless they say so. Against 9 binding energies of H, O and small molecules on Ru, Rh and Ir, derived from measurements, the mean absolute error was 0.33 eV (29% of the mean size) in rev-vdW-DF2, 0.49 (43%) in r²SCAN+rVV10, 0.33 (29%) in optB88-vdW and 0.29 (25%) in RPBE. In rev-vdW-DF2, all of them were too strong. RPBE's error is mostly that of NH₃ and two alkanes, which it binds too weakly or not at all. In rev-vdW-DF2, 7 differences between them of over 0.2 eV (0.61 on average) were 25% off, and 100% had the right sign. So rev-vdW-DF2 missed our pass mark (0.2 eV and 25%, with differences under 50% off and 85% right in sign). Trends between faces are barely tested. No measured case had a halogen, a precursor or a large ligand, or was on Mo or a compound. In all 26 whole reactions that were checked against tabulated enthalpies (of metal halides, carbonyls and RuO₄), all four methods put the way from the gaseous precursor to the film too far uphill, by a mean 1.6 to 1.9 eV a molecule (47% to 57% of the mean size). Their spread doesn't show this error, and how it's shared among the steps is unknown."], "members": [{"member": "Ir(100)", "rev-vdW-DF2": 0.54, "r²SCAN+rVV10": 0.69, "optB88-vdW": 0.44, "RPBE": 0.41}, {"member": "Ir(111)", "rev-vdW-DF2": 0.93, "r²SCAN+rVV10": 1.06, "optB88-vdW": 0.86, "RPBE": 1.24}, {"member": "Ir(211)", "rev-vdW-DF2": 0.6, "r²SCAN+rVV10": 0.72, "optB88-vdW": 0.52, "RPBE": 0.59}, {"member": "IrAl(110)", "rev-vdW-DF2": 0.82, "r²SCAN+rVV10": 0.93, "optB88-vdW": 0.78, "RPBE": 0.94}, {"member": "IrSi(011)", "rev-vdW-DF2": 0.88, "r²SCAN+rVV10": 1.09, "optB88-vdW": 0.73, "RPBE": 1.01}], "agreement": {"margin": 0.05, "all methods but RPBE": {"on_each_member's_sign": {"agree": 5, "disagree": 0}, "on_each_pair's_order": {"agree": 7, "disagree": 0, "too_close_to_tell": 3}}, "all methods": {"on_each_member's_sign": {"agree": 5, "disagree": 0}, "on_each_pair's_order": {"agree": 7, "disagree": 0, "too_close_to_tell": 3}}, "r²SCAN+rVV10 against rev-vdW-DF2": {"on_each_member's_sign": {"agree": 5, "disagree": 0}, "on_each_pair's_order": {"agree": 8, "disagree": 0, "too_close_to_tell": 2}, "mean_difference": 0.144, "mean_absolute_difference_as_percent_of_the_mean_size": 19.1, "mean_absolute_difference_in_changes_between_members_as_percent_of_their_mean_size": 21.7}, "optB88-vdW against rev-vdW-DF2": {"on_each_member's_sign": {"agree": 5, "disagree": 0}, "on_each_pair's_order": {"agree": 8, "disagree": 0, "too_close_to_tell": 2}, "mean_difference": -0.088, "mean_absolute_difference_as_percent_of_the_mean_size": 11.7, "mean_absolute_difference_in_changes_between_members_as_percent_of_their_mean_size": 23.6}, "RPBE against rev-vdW-DF2": {"on_each_member's_sign": {"agree": 5, "disagree": 0}, "on_each_pair's_order": {"agree": 9, "disagree": 0, "too_close_to_tell": 1}, "mean_difference": 0.084, "mean_absolute_difference_as_percent_of_the_mean_size": 18.6, "mean_absolute_difference_in_changes_between_members_as_percent_of_their_mean_size": 96.2}}}, {"quantity": "the barrier, as the rise from the reactants to the highest of them, the top and the products, in eV", "methods_and_checks": ["Plane-wave PAW DFT. rev-vdW-DF2 made the structures and vibrations, from starts that learned potentials proposed, and r²SCAN+rVV10, optB88-vdW and RPBE are single points on those structures. optB88-vdW is close kin to rev-vdW-DF2, so their agreement shows little, and RPBE has no dispersion, so it binds large fragments too weakly. A star marks what is adsorbed. Each fragment is alone in its cell on a clean face, where a film that grows is crowded and rough. Energies are electronic, with no zero-point energy unless they say so. Against 15 barriers of small molecules on Ru, Rh, Ir and NiAl, derived from measurements (three are those of functionals that match molecular beams, one of them RPBE), the mean absolute error was 0.41 eV (46% of the mean size) in rev-vdW-DF2, 0.50 (55%) in r²SCAN+rVV10, 0.35 (39%) in optB88-vdW and 0.16 (18%) in RPBE. On average rev-vdW-DF2 put the 7 from the gas 0.56 eV (77%) too low, the 5 splittings on the surface 0.29 eV (31%) too low and the 3 recombinations 0.28 eV (22%) too high. In rev-vdW-DF2, 29 differences between them of over 0.2 eV (0.87 on average) were 58% off, and 86% had the right sign. So rev-vdW-DF2 missed our pass mark (0.2 eV and 25%, with differences under 50% off and 85% right in sign). RPBE met it. Trends between faces are barely tested. No measured case had a halogen, a precursor or a large ligand, or was on Mo or a silicide. In all 26 whole reactions that were checked against tabulated enthalpies (of metal halides, carbonyls and RuO₄), all four methods put the way from the gaseous precursor to the film too far uphill, by a mean 1.6 to 1.9 eV a molecule (47% to 57% of the mean size). Their spread doesn't show this error, and how it's shared among the steps is unknown."], "members": [{"member": "Ir(100)", "note": "The Ir–C distance is already 2.75 Å in the minimum before this saddle, which is past what counts as a bond. ", "rev-vdW-DF2": 1.12, "r²SCAN+rVV10": 1.19, "optB88-vdW": 1.16, "RPBE": 1.24}, {"member": "Ir(111)", "rev-vdW-DF2": 1.58, "r²SCAN+rVV10": 1.73, "optB88-vdW": 1.55, "RPBE": 2.01}, {"member": "Ir(211)", "note": "On the lowest proposed path DFT couldn't converge this step's saddle, so the barrier is only an estimate, which may be too high or too low.", "rev-vdW-DF2": 0.97, "r²SCAN+rVV10": 1.07, "optB88-vdW": 0.97, "RPBE": 1.03}, {"member": "IrAl(110)", "rev-vdW-DF2": 1.37, "r²SCAN+rVV10": 1.44, "optB88-vdW": 1.43, "RPBE": 1.65}, {"member": "IrSi(011)", "rev-vdW-DF2": 1.77, "r²SCAN+rVV10": 2.1, "optB88-vdW": 1.57, "RPBE": 1.66}], "agreement": {"margin": 0.05, "all methods but RPBE": {"on_each_member's_sign": {"agree": 5, "disagree": 0}, "on_each_pair's_order": {"agree": 9, "disagree": 0, "too_close_to_tell": 1}}, "all methods": {"on_each_member's_sign": {"agree": 5, "disagree": 0}, "on_each_pair's_order": {"agree": 8, "disagree": 1, "too_close_to_tell": 1}}, "r²SCAN+rVV10 against rev-vdW-DF2": {"on_each_member's_sign": {"agree": 5, "disagree": 0}, "on_each_pair's_order": {"agree": 10, "disagree": 0}, "mean_difference": 0.144, "mean_absolute_difference_as_percent_of_the_mean_size": 10.6, "mean_absolute_difference_in_changes_between_members_as_percent_of_their_mean_size": 29.1}, "optB88-vdW against rev-vdW-DF2": {"on_each_member's_sign": {"agree": 5, "disagree": 0}, "on_each_pair's_order": {"agree": 9, "disagree": 0, "too_close_to_tell": 1}, "mean_difference": -0.026, "mean_absolute_difference_as_percent_of_the_mean_size": 4.8, "mean_absolute_difference_in_changes_between_members_as_percent_of_their_mean_size": 28.6}, "RPBE against rev-vdW-DF2": {"on_each_member's_sign": {"agree": 5, "disagree": 0}, "on_each_pair's_order": {"agree": 8, "disagree": 1, "too_close_to_tell": 1}, "mean_difference": 0.156, "mean_absolute_difference_as_percent_of_the_mean_size": 14.7, "mean_absolute_difference_in_changes_between_members_as_percent_of_their_mean_size": 63.1}}}]}